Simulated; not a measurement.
{"film": "amorphous In–Zn oxide (In:Zn = 5:1)", "defect": "none", "method": "Plane-wave PAW DFT in VASP 6.6.1, with the potentials In_d, Ga_d_GW, Zn, O and H, at 450 eV, in a periodic amorphous cell of about 72 metal atoms, made self-consistent at the one k-point (¼, ¼, ¼). Each run begins with a rough one in PBEsol, which in a charged cell gives a BRMIX warning, as it starts from neutral atoms. Every run is a single point at a structure that r²SCAN relaxed in our DFT code, in a cell that a learned potential had quenched. r²SCAN and LAK are meta-GGAs, and HSE06 is a screened hybrid. A quadrupole coupling, as NMR sees it, is C_Q = eQV_zz/h, where V_zz is the largest principal value in size of the electric field gradient at the nucleus, with the atoms at rest and no spin. η is that tensor's asymmetry, from 0 to 1, and near 1 the sign of C_Q means little. Q is 2.85783 for ²H, −25.58 for ¹⁷O, 772 for ¹¹⁵In, 107 for ⁷¹Ga and 122 for ⁶⁷Zn, in mb (Pyykkö, Mol. Phys. 116, 1328, 2018), the last good to 8%. The cores are frozen, so their polarisation is left out. Semicore r²SCAN frees the s and p shells under the metals' d shells, with their _sv_GW potentials at 520 eV. In, Ga and Zn count as bonded to O within 2.65, 2.35 and 2.5 Å, and to H within 2.45, 2.2 and 2.25, and H to O within 1.3.", "film's_making": "The film is modelled by 7 cubic, periodic and stoichiometric cells of 174 atoms, with no surface and no hydrogen of their own. A learned potential cooled each from a melt, at 30 K/ps from 1,900 to 700 K, at no pressure. Most compositions were cooled more slowly, but those like this one then tend to crystallise. 1 more of this film's cells was dropped for beginning to crystallise. r²SCAN relaxed the cells to zero pressure, though a cube keeps a shear stress of about 1 GPa, and aged them: it put a vacancy (neutral, and +2) or a proton at each O, or a hydride beside each metal atom, relaxed, undid that and relaxed again, and kept any form that was over 0.04 eV lower with no O–O or metal–metal bond. A wider search can still find lower ones. A sputtered or ALD film isn't made so, and its structure may differ.", "known_errors": "Against PySCF's r²SCAN with all electrons in 11 small molecules, the gradients at In, Ga and Zn were on average 10 to 12% too small with the usual potentials, and 2 to 4% with semicore ones, which free the next s and p shells. With either they were about 4% too small at O, and 3% too large at H. In four cells of amorphous InGaZnO₄, semicore potentials raised In's by 10%, Ga's by 9% and Zn's by 4%. No value here is corrected for that. In five defects' cells with the usual potentials, a cutoff of 600 eV or four k-points moved an element's in r²SCAN by under 1% on average. No larger cell was tried, and no second code has repeated a film.", "lab_check": "Against seven measured couplings of Zn, Ga and O in crystalline oxides and hydroxides, r²SCAN's median miss was 20%, which misses our bar of 15%, LAK's 20% and HSE06's 18%. r²SCAN's were 20 to 26% too small at three Ga, 43% at the one Zn, and up to 17% too large at three O. With semicore potentials, which we tried afterwards, its median miss was 18%. We found none at In or H, or in a film.", "series": "Quadrupole couplings: perfect cells of amorphous In–Zn oxide (In:Zn = 5:1)", "cell": {"name": "cell 3", "atoms": "In60 Zn12 O102", "side_Å": 13.24, "film's_density_g/cm³": 6.63}, "¹¹⁵In": {"columns": "the atom (and its neighbours), its shortest and longest bonds in Å, C_Q in MHz in r²SCAN, LAK, HSE06 and semicore r²SCAN, and η in r²SCAN", "rows": ["0 (5 O) 2.07 2.15 191 190 201 212 0.24", "1 (5 O) 2.08 2.16 -239 -238 -255 -265 0.41", "2 (6 O) 2.06 2.63 238 235 249 258 0.86", "3 (7 O) 2.10 2.55 170 169 179 177 0.73", "4 (6 O) 2.09 2.45 -313 -311 -331 -344 0.40", "5 (6 O) 2.09 2.35 195 191 206 215 0.74", "6 (5 O) 2.06 2.17 235 233 247 266 0.73", "7 (5 O) 2.03 2.29 -407 -404 -432 -433 0.53", "8 (5 O) 2.09 2.22 249 246 264 269 0.71", "9 (5 O) 2.05 2.39 -326 -322 -349 -341 0.24", "10 (6 O) 2.06 2.46 295 296 308 315 0.85", "11 (5 O) 2.05 2.29 -163 -161 -173 -173 0.62", "12 (6 O) 2.07 2.39 -93 -93 -95 101 0.92", "13 (6 O) 2.07 2.39 -297 -294 -314 -328 0.44", "14 (5 O) 2.07 2.20 -130 -128 -138 143 0.90", "15 (5 O) 2.08 2.42 -132 -131 -141 -156 0.75", "16 (6 O) 2.08 2.23 141 140 148 141 0.59", "17 (6 O) 2.10 2.42 107 106 114 120 0.94", "18 (6 O) 2.15 2.39 146 145 151 157 0.20", "19 (5 O) 2.09 2.39 -99 -97 -103 -105 0.66", "20 (6 O) 2.09 2.33 -240 -238 -253 -257 0.51", "21 (5 O) 2.06 2.23 289 285 301 315 0.55", "22 (6 O) 2.10 2.22 -148 -146 -156 -158 0.23", "23 (6 O) 2.10 2.49 322 319 336 339 0.49", "24 (5 O) 2.11 2.28 305 301 323 330 0.73", "25 (6 O) 2.07 2.28 146 144 154 162 0.94", "26 (5 O) 2.05 2.30 -197 -195 -208 -209 0.54", "27 (6 O) 2.16 2.27 118 116 123 125 0.64", "28 (6 O) 2.08 2.47 -187 -186 -197 -201 0.04", "29 (5 O) 2.11 2.20 144 142 150 152 0.81", "30 (6 O) 2.09 2.61 -255 -254 -267 -261 0.86", "31 (6 O) 2.07 2.42 144 142 152 156 0.88", "32 (5 O) 2.06 2.15 241 237 254 251 0.34", "33 (5 O) 2.07 2.45 -218 -218 -232 -247 0.85", "34 (5 O) 2.04 2.22 243 238 256 273 0.19", "35 (6 O) 2.07 2.31 -238 -237 -253 -242 0.64", "36 (6 O) 2.09 2.26 -227 -225 -238 -232 0.23", "37 (6 O) 2.17 2.23 88 88 92 98 0.70", "38 (5 O) 2.10 2.21 161 158 167 172 0.62", "39 (6 O) 2.08 2.40 -269 -267 -281 -283 0.80", "40 (6 O) 2.12 2.36 94 94 97 105 0.93", "41 (6 O) 2.13 2.43 174 173 182 193 0.81", "42 (5 O) 2.08 2.15 -126 123 -132 133 1.00", "43 (5 O) 2.07 2.26 185 181 196 198 0.75", "44 (4 O) 2.01 2.15 -378 -373 -404 -407 0.87", "45 (5 O) 2.10 2.23 139 136 147 161 0.34", "46 (6 O) 2.04 2.36 -188 -187 -199 -196 0.89", "47 (5 O) 2.07 2.16 246 243 259 275 0.07", "48 (6 O) 2.12 2.27 200 197 212 210 0.85", "49 (6 O) 2.03 2.55 -239 -238 -252 -253 0.55", "50 (5 O) 2.09 2.28 327 323 342 357 0.49", "51 (5 O) 2.05 2.20 -156 -155 164 166 0.98", "52 (5 O) 2.09 2.18 211 207 224 237 0.58", "53 (6 O) 2.17 2.49 204 201 216 225 0.64", "54 (6 O) 2.15 2.35 106 107 110 116 0.39", "55 (6 O) 2.02 2.46 331 330 347 350 0.81", "56 (6 O) 2.02 2.62 -339 -338 -358 -355 0.78", "57 (5 O) 2.04 2.18 111 109 117 125 0.72", "58 (5 O) 2.03 2.25 288 286 302 303 0.68", "59 (5 O) 2.09 2.20 196 195 207 234 0.65"], "mean_size_of_C_Q_MHz": {"all": {"r²SCAN": 210, "LAK": 208, "HSE06": 221, "semicore r²SCAN": 226}, "the 28 with 5 O": {"r²SCAN": 213, "LAK": 210, "HSE06": 224, "semicore r²SCAN": 232}, "the 30 with 6 O": {"r²SCAN": 203, "LAK": 201, "HSE06": 213, "semicore r²SCAN": 217}}}, "⁶⁷Zn": {"columns": "the atom (and its neighbours), its shortest and longest bonds in Å, C_Q in MHz in r²SCAN, LAK, HSE06 and semicore r²SCAN, and η in r²SCAN", "rows": ["60 (5 O) 1.93 2.36 17.0 17.4 17.7 17.4 0.46", "61 (4 O) 1.97 2.04 16.5 16.8 16.7 17.1 0.37", "62 (4 O) 1.94 2.07 -14.0 -14.3 -14.5 -13.8 0.62", "63 (4 O) 1.92 2.09 23.1 23.6 23.6 24.4 0.52", "64 (4 O) 1.97 2.09 -21.8 -22.1 -22.9 -23.7 0.84", "65 (4 O) 1.90 2.07 -18.3 -18.6 -19.1 18.2 0.93", "66 (5 O) 2.03 2.20 18.2 18.9 18.4 19.2 0.82", "67 (5 O) 1.99 2.15 -11.2 -11.6 -11.5 -11.1 0.66", "68 (5 O) 2.01 2.27 12.6 13.0 12.7 14.3 0.47", "69 (4 O) 1.93 2.05 21.2 21.6 21.6 21.9 0.76", "70 (4 O) 1.91 2.09 -25.4 -25.7 -26.8 -25.9 0.61", "71 (4 O) 1.93 1.99 18.8 19.1 19.2 19.4 0.66"], "mean_size_of_C_Q_MHz": {"all": {"r²SCAN": 18.2, "LAK": 18.5, "HSE06": 18.7, "semicore r²SCAN": 18.9}, "the 8 with 4 O": {"r²SCAN": 19.9, "LAK": 20.2, "HSE06": 20.6, "semicore r²SCAN": 20.5}, "the 4 with 5 O": {"r²SCAN": 14.8, "LAK": 15.2, "HSE06": 15.1, "semicore r²SCAN": 15.5}}}, "¹⁷O": {"columns": "the atom (and its neighbours), its shortest and longest bonds in Å, C_Q in MHz in r²SCAN, LAK, HSE06 and semicore r²SCAN, and η in r²SCAN", "rows": ["72 (In4) 2.10 2.40 -2.38 -2.31 -2.47 -2.36 0.64", "73 (In4) 2.06 2.45 2.30 2.12 2.49 2.30 0.75", "74 (In4) 2.14 2.22 -1.87 -1.81 -1.96 -1.85 0.83", "75 (In4) 2.12 2.39 2.68 -2.58 2.82 2.66 0.99", "76 (In4) 2.07 2.36 2.13 1.99 2.22 2.10 0.64", "77 (In3) 2.11 2.15 4.93 4.56 5.21 4.93 0.40", "78 (In2Zn) 2.07 2.10 -4.12 -3.91 -4.32 -4.11 0.84", "79 (In4) 2.08 2.20 2.05 2.01 2.05 2.04 0.75", "80 (In3Zn) 2.07 2.27 2.56 2.35 2.74 2.54 0.85", "81 (In2Zn) 1.93 2.11 3.65 3.26 3.90 3.64 0.38", "82 (In3Zn) 1.98 2.39 1.63 1.47 1.85 1.64 0.30", "83 (In4) 2.10 2.43 4.83 4.59 5.05 4.82 0.44", "84 (In4) 2.11 2.29 -1.49 -1.44 -1.58 -1.49 0.95", "85 (In2Zn2) 2.01 2.09 3.15 2.92 3.32 3.13 0.20", "86 (In3) 2.03 2.15 5.23 4.76 5.56 5.23 0.26", "87 (In3) 2.08 2.10 -5.26 -5.04 5.47 -5.21 0.97", "88 (In4) 2.08 2.39 -1.59 -1.54 -1.66 -1.59 0.36", "89 (In4) 2.07 2.23 -1.48 -1.42 -1.54 -1.46 0.94", "90 (In2Zn2) 2.08 2.36 -2.87 -2.64 -3.11 -2.87 0.84", "91 (In4) 2.11 2.35 2.77 2.51 2.99 2.76 0.52", "92 (In3Zn2) 2.09 2.61 2.05 1.89 2.18 2.05 0.39", "93 (In4) 2.10 2.17 2.04 1.95 2.12 2.02 0.30", "94 (In4) 2.16 2.45 3.34 3.01 3.61 3.35 0.59", "95 (In4) 2.09 2.39 2.44 2.22 2.63 2.43 0.18", "96 (In3) 2.09 2.10 5.08 4.62 5.40 5.07 0.49", "97 (In4) 2.14 2.27 1.71 1.50 1.89 1.71 0.62", "98 (In4) 2.17 2.42 2.63 2.42 2.79 2.62 0.70", "99 (In4) 2.09 2.49 1.66 1.57 1.71 1.64 0.16", "100 (In3Zn) 1.96 2.22 -2.19 -2.03 -2.39 -2.18 0.45", "101 (In4) 2.12 2.62 3.73 3.46 3.93 3.72 0.29", "102 (In3Zn) 2.11 2.19 -1.11 -0.96 -1.19 -1.11 0.69", "103 (InZn3) 1.97 2.09 -2.73 2.63 -2.88 -2.72 0.98", "104 (In4) 2.09 2.22 -2.79 -2.66 -2.92 -2.77 0.69", "105 (In2Zn) 1.92 2.20 2.89 2.59 3.17 2.91 0.60", "106 (In4) 2.09 2.49 -1.51 -1.32 -1.65 -1.50 0.98", "107 (In2Zn) 1.99 2.09 3.60 3.34 3.81 3.58 0.58", "108 (In3) 2.03 2.08 5.42 4.95 5.75 5.40 0.44", "109 (In3) 2.04 2.12 4.70 4.24 5.03 4.70 0.44", "110 (In4) 2.13 2.28 3.58 3.33 3.77 3.57 0.79", "111 (In4) 2.06 2.63 1.63 1.52 1.74 1.64 0.68", "112 (In3) 2.12 2.16 2.58 2.34 2.72 2.59 0.70", "113 (In3Zn) 2.00 2.23 -3.03 -2.86 -3.14 -3.01 0.35", "114 (In3Zn) 2.04 2.39 3.77 3.48 3.96 3.75 0.23", "115 (In3) 2.05 2.22 -3.33 -3.05 -3.57 -3.33 0.81", "116 (In4) 2.13 2.23 2.23 2.16 2.28 2.22 0.65", "117 (In3) 2.08 2.10 2.75 2.52 2.98 2.74 0.93", "118 (In4) 2.15 2.23 -2.76 -2.60 -2.88 -2.76 0.27", "119 (In4) 2.11 2.19 1.26 1.29 -1.23 1.23 0.97", "120 (InZn3) 1.91 2.26 -2.78 -2.66 -2.89 -2.78 0.66", "121 (In3Zn) 2.12 2.35 2.91 2.72 3.13 2.91 0.55", "122 (In4) 2.14 2.29 1.62 1.59 1.68 1.62 0.07", "123 (In4) 2.17 2.24 1.62 1.58 1.66 1.62 0.76", "124 (In3Zn) 2.01 2.31 -1.78 -1.73 -1.82 -1.76 0.68", "125 (In4) 2.11 2.36 1.94 1.70 2.15 1.94 0.23", "126 (In4) 2.10 2.55 2.96 2.76 3.13 2.94 0.24", "127 (In4) 2.17 2.40 3.29 3.11 3.41 3.29 0.69", "128 (In4) 2.09 2.18 2.04 1.90 2.19 2.03 0.09", "129 (In3) 2.03 2.10 4.56 4.14 4.88 4.56 0.59", "130 (In3Zn) 1.99 2.23 1.88 1.83 1.89 1.85 0.52", "131 (In3) 2.05 2.13 3.89 3.56 4.13 3.89 0.58", "132 (InZn3) 2.02 2.10 -2.92 -2.69 -3.14 -2.90 0.46", "133 (In4) 2.07 2.26 -1.79 -1.71 -1.87 -1.76 0.62", "134 (In3) 2.04 2.07 5.07 4.65 5.36 5.05 0.41", "135 (In4Zn) 2.11 2.47 -2.61 -2.50 -2.75 -2.60 0.12", "136 (In3Zn) 2.07 2.20 2.62 2.50 2.69 2.59 0.46", "137 (In2Zn) 1.94 2.08 3.99 3.69 4.21 3.97 0.19", "138 (In3Zn) 1.94 2.42 -1.56 -1.46 -1.68 -1.56 0.45", "139 (In3Zn) 2.07 2.33 -1.97 -1.88 -2.10 -1.96 0.68", "140 (In2Zn2) 2.09 2.17 3.07 2.89 3.29 3.07 0.79", "141 (In3) 2.01 2.17 -3.64 -3.41 -3.85 -3.63 0.89", "142 (In3) 2.12 2.19 5.23 4.89 5.51 5.23 0.47", "143 (In2Zn2) 2.00 2.27 3.38 3.20 3.55 3.36 0.17", "144 (In2Zn) 1.98 2.15 2.77 2.47 2.99 2.76 0.39", "145 (In3Zn) 2.09 2.14 1.74 1.64 1.85 1.73 0.42", "146 (In3) 2.07 2.14 5.11 4.67 5.44 5.11 0.39", "147 (InZn3) 1.90 2.28 2.03 1.91 2.13 2.02 0.79", "148 (In2Zn2) 1.99 2.19 1.31 1.31 1.30 1.29 0.62", "149 (In3) 2.06 2.15 5.13 4.74 5.40 5.12 0.35", "150 (InZn2) 1.91 2.07 4.41 4.13 4.64 4.40 0.29", "151 (In3Zn) 1.97 2.39 -2.33 -2.29 -2.37 -2.30 0.30", "152 (In4) 2.09 2.34 2.59 2.51 2.67 2.57 0.54", "153 (In4) 2.17 2.23 1.47 1.42 1.50 1.47 0.72", "154 (In3) 2.06 2.18 5.23 4.81 5.56 5.22 0.41", "155 (In4) 2.07 2.55 3.53 3.23 3.75 3.53 0.51", "156 (In4) 2.10 2.29 2.62 2.44 2.75 2.58 0.83", "157 (In4) 2.11 2.46 3.43 3.22 3.63 3.41 0.23", "158 (In4) 2.14 2.22 1.83 1.71 1.97 1.82 0.16", "159 (In3) 2.06 2.20 3.95 3.64 4.20 3.95 0.37", "160 (In4) 2.10 2.39 -1.40 1.26 -1.52 -1.40 0.94", "161 (In4) 2.07 2.36 2.30 2.12 2.46 2.27 0.91", "162 (In3Zn) 2.04 2.31 -1.86 -1.83 -1.95 -1.87 0.84", "163 (In4) 2.08 2.24 1.08 1.00 1.14 1.08 0.77", "164 (In2Zn) 1.93 2.14 4.54 4.26 4.77 4.54 0.81", "165 (In3Zn) 2.07 2.46 -3.08 -2.80 -3.40 -3.08 0.96", "166 (In2Zn2) 1.97 2.27 -2.58 -2.49 -2.70 -2.57 0.19", "167 (In4) 2.13 2.26 2.54 2.30 2.75 2.52 0.41", "168 (In4) 2.20 2.25 -2.46 -2.33 -2.59 -2.44 0.77", "169 (In4) 2.09 2.39 -2.12 -2.07 -2.16 -2.09 0.47", "170 (In4) 2.13 2.23 -1.79 1.70 -1.92 -1.78 1.00", "171 (In4) 2.08 2.27 -2.52 -2.37 -2.62 -2.51 0.09", "172 (In4) 2.05 2.30 2.23 2.04 2.33 2.21 0.85", "173 (In3) 2.02 2.07 4.70 4.32 4.98 4.69 0.37"], "mean_size_of_C_Q_MHz": {"all": {"r²SCAN": 2.86, "LAK": 2.66, "HSE06": 3.02, "semicore r²SCAN": 2.85}, "the 27 with 3 metals": {"r²SCAN": 4.29, "LAK": 3.95, "HSE06": 4.55, "semicore r²SCAN": 4.28}, "the 73 with 4 metals": {"r²SCAN": 2.34, "LAK": 2.2, "HSE06": 2.47, "semicore r²SCAN": 2.33}}}, "run_times": ["r²SCAN ground state, with core levels and field gradients, in VASP (174 atoms): 604 s on 16 vCPUs (AMD EPYC).", "LAK ground state, with core levels and field gradients, in VASP (174 atoms): 675 s on 16 vCPUs (Intel Xeon).", "HSE06 ground state, with core levels and field gradients, in VASP (174 atoms): 2,604 s on 16 vCPUs (Intel Xeon).", "semicore r²SCAN ground state, with core levels and field gradients, in VASP (174 atoms): 2,946 s on 16 vCPUs (Intel Xeon)."]}